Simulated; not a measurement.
{"formula": "CsZnPO4", "space_group": "Pna2_1", "property": "refractive index and optical absorption", "method": {"name": "r²SCAN by independent particles, moved to HSE06's gap, without excitons, local fields, phonons or spin–orbit coupling", "program": "dft", "known_error": "In our tests on 54 crystals with direct gaps over 1.2 eV, it missed the refractive index measured below the gap by 3% on average, while Abbe numbers were about a quarter too high, and absorption near the edge was often only half the measured."}, "notes": ["The remaining notes are on the crystal's structure and ground state.", "The gap in r²SCAN is typically 20 to 30% too narrow, by our tests."], "values": {"refractive_index_at_long_wavelengths": 1.6, "electronic_permittivity": 2.57, "refractive_index_at_589_nm": 1.61, "refractive_index_at_589_nm_by_polarisation": {"along a": 1.61, "along b": 1.61, "along c": 1.62}, "birefringence_at_long_wavelengths": 0.005, "birefringence_at_589_nm": 0.005, "abbe_number": 69, "onset_of_direct_absorption_at_1_per_μm_eV": 6.84, "onset_above_band_gap_eV": 0.86, "onset_of_direct_absorption_at_10_per_μm_eV": 7.56, "direct_absorption_at_589_nm_per_μm": 0, "efficiency_of_an_ideal_solar_cell_0.5_μm_thick_by_direct_absorption_percent": 0.0}, "structure": {"cell": {"a": 9.387, "b": 9.269, "c": 5.406}, "sites": [["Cs", "4a", 0.0033, 0.2061, 0], ["Zn", "4a", 0.174, 0.5852, 0.0056], ["P", "4a", 0.1923, 0.4134, 0.5068], ["O", "4a", 0.0306, 0.3928, 0.5098], ["O", "4a", 0.2361, 0.7757, 0.105], ["O", "4a", 0.2362, 0.5411, 0.6743], ["O", "4a", 0.2449, 0.4447, 0.2411]], "relaxed_in": "r²SCAN", "starting_structure": "a calculated one from the Materials Project"}, "ground_state": {"method": "r²SCAN", "program": "dft", "energy_above_hull_meV_per_atom": 0, "magnetic_order": "none"}, "notes_on_the_results": {"notes": ["Every transition is moved up by 1.20 eV, which makes the least direct gap 5.97 eV, as in HSE06. That is also its band gap.", "The transition across r²SCAN's least direct gap, at Γ, is forbidden or nearly so: its Kane energy 2|p|²/m is under 0.01 eV. The first transition at that point whose mean Kane energy is 1 eV or more lies 0.97 eV higher.", "Direct absorption that is under 1 per μm, but can still matter in a thick piece, begins at the least direct gap of 5.97 eV.", "Some polarisation reaches 1 per μm at 6.79 eV, and at 6.93 eV all of them do, a spread of 0.15 eV. By axis, it is first reached at 6.93 eV along a, 6.79 eV along b and 6.82 eV along c.", "Up to 13 eV, the mean ε₂, smoothed, has a peak of 1.3 at 8.6 eV.", "The onsets share the error of HSE06's gap. In our tests on crystals other than halides to which it gave 4 to 6 eV, HSE06 missed 14 measured band gaps by 0.4 eV on average, nearly always too narrow, and 28 edges of absorption by as much, either way."]}, "run_times": {"this_property": ["HSE06 single point with band energies (28 atoms, 12 k-points, bands at 4 k-points): 40 s on 16 vCPUs (AMD EPYC).", "r²SCAN single point with independent-particle optics, 2 runs (28 atoms, 45 k-points): 63 s (1 k-point for the optics, 58 empty bands) and 13 min (95 empty bands) on 4 vCPUs (AMD EPYC).", "Together these used 66 vCPU-minutes."]}}